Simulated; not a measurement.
{"formula": "TlCuF2", "space_group": "P2_1/m", "property": "relaxed structure and formation energy", "method": {"name": "r²SCAN+rVV10", "program": "our DFT code", "known_error": "On layered crystals in our tests, it missed measured formation enthalpies by 0.08 eV per atom and volumes by 1.9% on average; but in 131 F-rich crystals, r²SCAN+rVV10, mostly without a U, made every volume smaller than the measured one, by 6% on average. Its competing phases and elements may have used any of our builds. Put on one zero, their energies agreed within 0.13 meV per atom in nine of ten, but about one magnetic run in fifty ended in another state."}, "notes": ["A learned potential took the relaxation's first steps, and DFT finished it. No distortion of lower symmetry was looked for, except any that an order of spins or orbitals brings, so the crystal may be unstable against one.", "The values with spin–orbit coupling rest on a further run, with no atom moved. All the others leave it out. In our tests on six compounds, our DFT code and VASP differed by 0.01 eV per atom on average in the coupling's effect on the formation energy.", "The hull is built from a list of measured and predicted phases of these elements, in the same method. Most of those were relaxed by a learned potential and then loosely by DFT, which in a few left the potential's cell as it was.", "In our tests the cohesive energies of 22 transition metals missed by 0.4 eV per atom on average, and a compound carries its elements' errors in proportion.", "Without spin–orbit coupling, which lowers free atoms of Tl, Pb, Bi and Po, the cohesive energy is too high.", "A label such as F1 counts that element's sites, in the structure's order.", "The formation energy is relative to hcp Tl, fcc Cu and F₂ molecules.", "Our list of phases has no other structure of this formula, so none was compared.", "r²SCAN+rVV10 puts Cu's and Ag's filled d levels too high, so such a compound's gap is typically 1 to 2 eV too narrow, and can close."], "values": {"formation_energy_eV_per_atom": -1.536, "energy_above_hull_meV_per_atom": 149, "cohesive_energy_eV_per_atom": 3.6, "band_gap_eV": 2.22, "gap_is_direct": false, "least_direct_gap_eV": 2.3, "density_g_per_cm3": 7.18, "volume_Å3_per_atom": 17.68, "magnetic_order": "none", "formation_energy_with_spin_orbit_eV_per_atom": -1.492, "band_gap_with_spin_orbit_eV": 2.14, "least_direct_gap_with_spin_orbit_eV": 2.23, "dimensions_of_bonding": 3, "is_polar": false, "nearest_neighbours_Å": {"Cu–F": 1.81, "Tl–F": 2.51}, "neighbours": {"Tl": "6 F at 2.51 to 2.97 Å and 1 Cu at 3.17 Å", "Cu": "2 F at 1.81 Å (168° apart), 2 Cu at 2.63 Å and 1 Tl at 3.17 Å", "F1": "1 Cu at 1.81 Å and 3 Tl (1 at 2.51 and 2 at 2.74 Å)", "F2": "1 Cu at 1.81 Å and 3 Tl (2 at 2.57 and 1 at 2.97 Å)"}, "shortest_distances_of_other_pairs_Å": {"Tl–Tl": 3.72}, "lowest_mixture_of_other_formulas": [{"formula": "Tl2CuF4", "space_group": "Cmce", "share_of_atoms": 0.875, "formation_energy_eV_per_atom": -1.925, "structure_is_from": "our own calculations"}, {"formula": "Cu", "share_of_atoms": 0.125}], "energy_above_that_mixture_meV_per_atom": 149}, "structure": {"cell": {"a": 6.361, "b": 3.723, "c": 6.457, "beta": 112.32}, "sites": [["Tl", "2e", 0.1481, 0.25, 0.3251], ["Cu", "2e", 0.3926, 0.25, 0.8541], ["F", "2e", 0.1505, 0.25, 0.9374], ["F", "2e", 0.5895, 0.25, 0.712]], "relaxed_in": "r²SCAN+rVV10", "before_relaxation": {"source": "a calculated one from the Alexandria database", "space_group": "P2_1/m", "cell": {"a": 6.642, "b": 4.07, "c": 6.677, "beta": 114.03}, "sites": [["Tl", "2e", 0.1632, 0.25, 0.3071], ["Cu", "2e", 0.396, 0.25, 0.8538], ["F", "2e", 0.149, 0.25, 0.913], ["F", "2e", 0.5926, 0.25, 0.7246]]}}, "notes_on_the_results": {"notes": ["Through its 6 F, Tl shares edges with 6 Tl. That count leaves out Cu.", "No moments survive from a start with parallel spins.", "The band gap is indirect, from a point near k = (0.33, 0.26, −0.14) to a point near k = (0.3, 0, 0.33). The least direct gap lies at a point near k = (0.31, 0, 0.36). Here k is in the reciprocal axes of the conventional cell."]}, "run_times": {"relaxation_and_ground_state": ["The learned potential PET-MAD, first guess at the structure, which DFT may not use (8 atoms): 20 s on 4 vCPUs (Intel Xeon).", "Our DFT code, r²SCAN+rVV10 single point, 2 runs (8 atoms): 13 s (48 k-points) and 23 s (60 k-points, spin-polarised) on 4 vCPUs (Intel Xeon).", "Our DFT code, r²SCAN+rVV10 relaxation (8 atoms, 60 k-points, 9 steps): 41 s on 4 vCPUs (Intel Xeon).", "Our DFT code, r²SCAN+rVV10 relaxation (8 atoms, 270 k-points, 2 steps): 9 s on 16 vCPUs (Intel Xeon).", "Our DFT code, r²SCAN+rVV10 single point with band energies (8 atoms, 72 k-points, bands at 139 k-points): 3 s on 16 vCPUs (AMD EPYC).", "Our DFT code, r²SCAN+rVV10 single point with band energies, 2 runs (8 atoms, 72 k-points): 13 s (bands at 59 k-points) and 19 s (bands at 25 k-points) on 4 vCPUs (Intel Xeon).", "Our DFT code, r²SCAN+rVV10+SOC single point with band energies (8 atoms, 48 k-points, bands at 17 k-points): 11 s on 16 vCPUs (Intel Xeon).", "Together these used 15 vCPU-minutes."]}}